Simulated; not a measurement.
{"formula": "CrPt", "space_group": "P4/mmm", "property": "optical response and colour of a metal", "method": {"name": "r²SCAN", "program": "dft", "known_error": "In our tests on 21 metals, its reflectance near 633 nm missed the measured one by 4 percentage points in the median, but by 19 to 28 in copper, TiN and AuAl₂, and in an earlier test by 38 in VN."}, "notes": ["The spectrum is that of independent particles, without local fields or spin–orbit coupling. The free electrons' damping isn't calculated, but taken as 0.1 eV. The transitions between bands are smeared by 0.1 eV, and their lifetimes, which would smooth peaks and dips, are left out.", "A reflectance is a flat surface's at normal incidence, and the colour is that of its mirror reflection in daylight. They and ε are means over polarisations. The film is free-standing and has that mean ε, and the sunlight is AM1.5G. The sphere is far smaller than the wavelength, and a value for a range is a mean over photon energy. The dip is the lowest clear local minimum from 390 to 750 nm, and its place is only rough.", "These are the figures of the magnetic order that is given, and can change much with that order. The plasma energy and colour can be far off if the moments are false.", "The lowest plasmon is taken as the first energy at which ε₁ rises through zero with an ε₂ under 2, or under 5 if that zero is sharp. The strongest peak of energy loss can lie far higher. Over 8 eV ε₁ often grazes zero, so the plasmon can be many eV wide, and another zero could have counted. Its energy hasn't been tested against measurement.", "The remaining notes are on the crystal's structure and ground state.", "r²SCAN can give a metal moments that are too large, or that the real one lacks, and can choose the wrong order.", "r²SCAN's large moments on Cr made several metals' volumes over 5% too large in our tests."], "caution": "The crystal's structure or ground state is in some doubt; see the notes after the results.", "structure": {"cell": {"a": 2.739, "c": 3.808}, "sites": [["Cr", "1a", 0, 0, 0], ["Pt", "1d", 0.5, 0.5, 0.5]], "relaxed_in": "r²SCAN", "starting_structure": "a calculated one from the Materials Project"}, "values": {"unscreened_plasma_energy_of_free_electrons_eV": 4.87, "least_unscreened_plasma_energy_over_polarisations_eV": 4.8, "polarisation_of_plasmon_and_onset": "none, as they are those of the mean ε", "lowest_plasmon_eV": 11.41, "interband_onset_eV": null, "reflectance_percent": {"450 nm": 67, "550 nm": 58, "633 nm": 48, "650 nm": 48}, "permittivity_at_633_nm": {"ε1": 12, "ε2": 19}, "dip_in_reflectance": {"wavelength_nm": 640, "reflectance_percent": 48}, "interband_ε2": {"0.5 eV": 20, "0.75 eV": 34, "1 eV": 40, "1.25 eV": 41, "1.5 eV": 31, "2 eV": 19, "3 eV": 21, "5 eV": 7.3}, "colour_CIELAB": {"L*": 80, "a*": -4, "b*": -9, "C*": 10}, "sunlight_absorbed_by_an_opaque_piece_percent": 40, "daylight_through_a_10_nm_film_percent": 13, "width_of_hyperbolic_range_eV": 0.0, "absorption_of_a_small_sphere_in_water_um2_per_um3": {"400 to 700 nm": 7.5, "700 to 1350 nm": 4.4}, "mean_interband_ε2_from_800_to_2500_nm": 35}, "ground_state": {"method": "r²SCAN", "program": "dft", "energy_above_hull_meV_per_atom": 0, "magnetic_order": "antiferromagnetic"}, "notes_on_the_results": {"notes": ["The free electrons' plasma energy is 4.87 eV (4.8 across c and 5.0 along c). The mean ε₁ first rises through zero at 0.68 eV, but with an ε₂ of 38 that is too damped to count as a plasmon. The lowest zero that is sharp, or has little loss, is the plasmon at 11.41 eV.", "Up to 8 eV, the mean ε₂ of the transitions between bands has local peaks of 40 at 1.2 eV and 42 at 2.5 eV. It is already over 1 at 0.3 eV, the lowest energy that is looked at, so no onset is given. A clear window, in which it stays under 1 just above the plasmon, is looked for only where the plasmon lies under 5 eV.", "At 633 nm, depending on the polarisation, it reflects 50% across c and 44% along c, a contrast of 6 points.", "Between 0.5 and 5 eV, a small sphere of it in water absorbs with its most prominent peak at 1.74 eV, where its cross-section for each volume is 7.7 μm² per μm³ and ε is 7.6 + 16i for the polarisation that absorbs most. By 5 eV that cross-section has risen further, to 64. The sphere's plasmon needs ε₁ near −3.5 and a small ε₂.", "From 0.99 eV to 1.42 eV, ε₁ is negative for one polarisation and positive for another, and that is the widest of several such stretches. But to count as hyperbolic it has to be larger in size than ε₂ in both, and no such range is 0.05 eV wide. Within that stretch it comes nearest at 1.28 eV, where ε is 11 + 48i across c and −6.6 + 28i along c.", "The remaining notes are on the crystal's structure and ground state.", "Learned potentials relaxed some other structures of this formula and put them higher, and DFT didn't calculate them, so one may still be lower."]}, "run_times": {"this_property": ["r²SCAN single point with independent-particle optics (4 atoms, 3,456 k-points, 39 empty bands, spin-polarised): 9.4 min on 4 vCPUs (Intel Xeon 6975P-C)."]}}